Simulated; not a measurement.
{"formula": "WSe2", "space_group": "P6_3/mmc", "property": "relaxed structure and ground state", "method": {"name": "LAK", "program": "VASP 6.6.1", "in_general": "The crystal is relaxed with density functional theory in VASP, a plane-wave PAW code, using LAK, a meta-GGA functional, with spin. DFT starts from a learned potential's guess (PET-MAD or PET-OMat) where that lies near the starting structure, and from the starting structure too where the guess goes far. A few collinear magnetic orders are tried wherever a moment survives, and the relaxation keeps the starting symmetry unless such an order lowers it. All this is at 0 K, for perfectly ordered crystals, without zero-point energy, spin–orbit coupling, a Hubbard U or long-range dispersion forces. VASP gives the energies, forces and stresses, and our own optimiser moves the atoms and the cell, with the stress corrected for the finite cutoff."}, "values": {"volume_Å3_per_atom": 22.31, "density_g_per_cm3": 8.48, "formation_energy_eV_per_atom": -0.5, "band_gap_eV": 1.36, "least_direct_gap_eV": 1.57, "magnetic_order": "none"}, "structure": {"cell": {"a": 3.346, "c": 13.804}, "sites": [["W", "2c", "1/3", "2/3", 0.25], ["Se", "4f", "1/3", "2/3", 0.6292]], "relaxed_in": "LAK", "starting_structure": "a measured one from the Crystallography Open Database", "before_relaxation": {"space_group": "P6_3/mmc", "cell": {"a": 3.282, "c": 12.96}, "sites": [["W", "2c", "1/3", "2/3", 0.25], ["Se", "4f", "1/3", "2/3", 0.6211]]}}, "measured": ["Measured at an unlisted temperature: a = 3.282 Å and c = 12.960 Å (Schutte et al., Journal of Solid State Chemistry, 1987; COD 9012193). The relaxed volume is 10.7% larger. In the measured cell, the relaxed fractional coordinates put every atom within 0.11 Å of its measured place."], "notes_on_the_results": {"notes": ["Relaxed WSe₂: space group P6_3/mmc, 6 atoms in the primitive cell, 22.31 Å³ per atom, 8.48 g/cm³", "Neighbours: W has 6 Se at 2.55 Å and 6 W at 3.35 Å [WSe₆ trigonal prism]. Se has 3 W at 2.55 Å.", "The strongest bonds, judged by their lengths, form layers, and the shortest contact between those is Se–Se at 4.06 Å.", "Formation energy: −0.500 eV per atom, from bcc W (space group Im-3m) and trigonal Se (space group P3_121).", "Magnetism: no moments survive from a start with parallel spins.", "Band gap (LAK): 1.36 eV, indirect, from Γ to a point near k = (0.18, 0.18, 0). The least direct gap is 1.57 eV, at K. Here k is in the reciprocal axes of the conventional cell."]}, "run_times": {"this_calculation": ["VASP, LAK single point (6 atoms, 72 k-points, spin-polarised, light settings): 9.7 min on 4 vCPUs (AMD EPYC).", "The learned potential PET-OMat, finite-difference Hessian to precondition DFT's relaxation, 2 runs (6 atoms): 8 to 10 s each on 4 vCPUs (AMD EPYC).", "VASP, LAK relaxation, 2 runs (6 atoms): 2.3 min (243 k-points, 3 steps) and 2.8 min (72 k-points, 4 steps) on 4 vCPUs (AMD EPYC).", "VASP, LAK single point with band energies (6 atoms, 98 k-points, bands at 77 k-points): 2.0 min on 4 vCPUs (AMD EPYC).", "Together these used 68 vCPU-minutes."]}}